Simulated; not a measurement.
{"formula": "Rh6In5Al", "space_group": "Cmmm", "property": "optical response and colour of a metal", "method": {"name": "r²SCAN", "program": "dft", "known_error": "In our tests on 21 metals, its reflectance near 633 nm missed the measured one by 4 percentage points in the median, but by 19 to 28 in copper, TiN and AuAl₂, and in an earlier test by 38 in VN."}, "notes": ["The spectrum is that of independent particles, without local fields or spin–orbit coupling. The free electrons' damping isn't calculated, but taken as 0.1 eV. The transitions between bands are smeared by 0.1 eV, and their lifetimes, which would smooth peaks and dips, are left out.", "A reflectance is a flat surface's at normal incidence, and the colour is that of its mirror reflection in daylight. They and ε are means over polarisations. The film is free-standing and has that mean ε, and the sunlight is AM1.5G. The sphere is far smaller than the wavelength, and a value for a range is a mean over photon energy.", "The lowest plasmon is taken as the first energy at which ε₁ rises through zero with an ε₂ under 2, or under 5 if that zero is sharp. The strongest peak of energy loss can lie far higher. Over 8 eV ε₁ often grazes zero, so the plasmon can be many eV wide, and another zero could have counted. Its energy hasn't been tested against measurement."], "values": {"unscreened_plasma_energy_of_free_electrons_eV": 4.75, "least_unscreened_plasma_energy_over_polarisations_eV": 4.67, "polarisation_of_plasmon_and_onset": "none, as they are those of the mean ε", "lowest_plasmon_eV": 16.47, "interband_onset_eV": null, "reflectance_percent": {"450 nm": 42, "550 nm": 49, "633 nm": 50, "650 nm": 49}, "permittivity_at_633_nm": {"ε1": 1.3, "ε2": 17}, "interband_ε2": {"0.5 eV": 19, "0.75 eV": 23, "1 eV": 20, "1.25 eV": 18, "1.5 eV": 16, "2 eV": 16, "3 eV": 12, "5 eV": 7.9}, "colour_CIELAB": {"L*": 75, "a*": 0, "b*": 6, "C*": 6}, "sunlight_absorbed_by_an_opaque_piece_percent": 47, "daylight_through_a_10_nm_film_percent": 31, "width_of_hyperbolic_range_eV": 0.0, "absorption_of_a_small_sphere_in_water_um2_per_um3": {"400 to 700 nm": 18, "700 to 1350 nm": 7.7}, "mean_interband_ε2_from_800_to_2500_nm": 20}, "structure": {"cell": {"a": 4.494, "b": 13.497, "c": 6.312}, "sites": [["Rh", "4k", 0, 0, 0.2604], ["Rh", "8n", 0, 0.339, 0.2557], ["In", "2b", 0.5, 0, 0], ["In", "4i", 0, 0.1675, 0], ["In", "4j", 0, 0.1671, 0.5], ["Al", "2c", 0.5, 0, 0.5]], "relaxed_in": "r²SCAN", "starting_structure": "a calculated one from the Alexandria database"}, "ground_state": {"method": "r²SCAN", "program": "dft", "energy_above_hull_meV_per_atom": 35, "magnetic_order": "none"}, "notes_on_the_results": {"notes": ["The free electrons' plasma energy is 4.75 eV (4.8 along a, 4.7 along b and 4.7 along c). The mean ε₁ first rises through zero at 1.50 eV, but with an ε₂ of 17 that is too damped to count as a plasmon. The lowest zero that is sharp, or has little loss, is the plasmon at 16.47 eV.", "Up to 8 eV, the mean ε₂ of the transitions between bands has local peaks of 12 at 5.2 eV and 12 at 6.9 eV. It is already over 1 at 0.3 eV, the lowest energy that is looked at, so no onset is given. A clear window, in which it stays under 1 just above the plasmon, is looked for only where the plasmon lies under 5 eV.", "Between 0.5 and 5 eV, a small sphere of it in water absorbs with its most prominent peak at 3.84 eV, where its cross-section for each volume is 47 μm² per μm³ and ε is 0.46 + 6.2i. The sphere's plasmon needs ε₁ near −3.5 and a small ε₂.", "From 1.38 eV to 1.56 eV, ε₁ is negative for one polarisation and positive for another, and that is the widest of several such stretches. But to count as hyperbolic it has to be larger in size than ε₂ in both, and no such range is 0.05 eV wide. Within that stretch it comes nearest at 1.48 eV, where ε is −0.97 + 17i along a, −0.85 + 17i along b and 0.98 + 17i along c."]}, "run_times": {"this_property": ["r²SCAN single point with independent-particle optics (12 atoms, 320 k-points, 80-point k-mesh for the optics, 175 bands, k·p interpolation between the k-points): 2.7 min on 4 vCPUs (AMD EPYC)."]}}